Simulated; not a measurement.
{"material": "amorphous Lu₂O₃ on GaAs", "family": "amorphous insulators on silicon, germanium and other cubic channels", "design": {"channel": "GaAs", "host": "Lu", "guest": null, "share": 0.5, "nitrogen": 0}, "what": "one periodic stack of amorphous Lu₂O₃ and GaAs(001), with two interfaces", "formula": "Ga48Lu50As40O87", "method": "A stack is periodic, with two abrupt interfaces on GaAs(001), and has no native oxide, interlayer, hydrogen or fixed charge. Both of the channel's faces end in Ga. The insulator has just enough extra anions to take the electrons of the faces' cut bonds. The insulator was melted and quenched between the faces by the learned potential PET-MAD, with every mass set to 25 u, under restraints that keep the channel whole, its back bonds free of anions, the anions apart and the film unpolarised. Then r²SCAN relaxed it for up to about eight steps at one k-point, with the channel's inner planes held, and lined up the two sides by the potentials at their atoms. The insulator's edges are medians over 6 cells of the glass alone, which PET-MAD quenched and r²SCAN relaxed. They are from PBE0 with 1/ε∞ of exact exchange, in one snapshot of PET-MAD's zero-point and 300 K vibrations. The channel's edges are HSE06's at r²SCAN's lattice, with the valence edge raised as spin–orbit coupling raises r²SCAN's. The code is our DFT code, but for the channel's lattice and spin–orbit shift and the glass's ε∞, which are VASP's.", "check_against_measurements": {"summary": "This method failed its check, against internal photoemission from one group on 12 channels and photoemission from seven groups on silicon. Between channels, a change in the insulator's conduction edge over the channel's valence edge was 0.68 eV off (root mean square), where 0.5 was allowed and predicting no change gives 0.70. A change of insulator was 0.69 eV off for electrons, against 0.64, and 0.87 for holes, against 0.92. Without silica, both were about twice as far off as predicting no change. Against internal photoemission, the conduction edges of insulators other than silica lay 0.5 eV too low on silicon, on average, and 0.5 eV too high on germanium. Barriers for holes were 0.7 eV too high on average, and Al₂O₃'s and HfO₂'s on silicon 0.9 to 2.3 eV too high. Nine of the alloy channels weren't compared, SiGe among them. The channel's gap, which the barrier for electrons subtracts, is unchecked, as are the density, the permittivity and the bonds.", "properties": {}}, "caveats": ["The potential feels no long-range field, and it sets where the ions near the interface end up, and so the interface's dipole. Melting eight pairs again in r²SCAN moved their mean barriers by up to 0.7 eV, and the standard errors leave that out.", "A stack has a gap if r²SCAN gives it over 0.3 eV at its one k-point. The others are averaged in, and the mean is unsound if they are the majority.", "By our own rule, a cell is partly crystallised if its cations' strongest Bragg peak is over half a perfect crystal's. Glassy ones have 0.15 to 0.4 of it, and some lie between.", "The hybrid's gaps of these glasses can miss those of real films by about 2 eV either way. Silica's is 9.9 eV against a measured 8.9 (Afanas'ev and Stesmans, 2000)."], "this_stack": {"electron_barrier_ev": 1.591, "hole_barrier_ev": 2.672, "r2scan_gap_at_one_k_point_ev": 1.777}, "mean_of_all_stacks": {"electron_barrier_ev": 1.903, "hole_barrier_ev": 2.36, "percent_with_a_gap": 100.0}, "partly_crystallised": false, "strongest_bragg_peak_of_the_cations": 0.271, "mean_atom_of_the_channel_faces": {"bonds_to_insulator_anions": 2.062, "bonds_to_insulator_cations": 0.188, "bonds_along_the_face": 0.0, "share_with_under_four_bonds": 0.0}, "largest_force_left_ev_angstrom": 0.123, "quench_ps": 14.1, "structure_from_learned_potential": {"lattice_angstrom": [[11.336, 0.0, 0.0], [0.0, 11.336, 0.0], [0.0, 0.0, 31.374]], "sites_fractional": [["Ga", 0.0055, 0.0067, 0.4513], ["Ga", 0.2578, 0.2601, 0.4422], ["Ga", 0.9842, 0.5179, 0.4484], ["Ga", 0.2966, 0.7619, 0.453], ["Ga", 0.4952, 0.9863, 0.4523], ["Ga", 0.6935, 0.1901, 0.4575], ["Ga", 0.4762, 0.4826, 0.4577], ["Ga", 0.7762, 0.7993, 0.4515], ["As", 0.1217, 0.391, 0.4052], ["As", 0.3835, 0.1237, 0.405], ["As", 0.1395, 0.8745, 0.4112], ["As", 0.3885, 0.6219, 0.4057], ["As", 0.621, 0.3656, 0.4137], ["As", 0.8703, 0.1302, 0.4097], ["As", 0.6269, 0.8802, 0.4045], ["As", 0.863, 0.6403, 0.4063], ["Ga", 0.999, 0.2543, 0.3625], ["Ga", 0.2517, 0.001, 0.3623], ["Ga", 0.0063, 0.7554, 0.3633], ["Ga", 0.2533, 0.5057, 0.3606], ["Ga", 0.5029, 0.2509, 0.3613], ["Ga", 0.7534, 0.0043, 0.3608], ["Ga", 0.5064, 0.7515, 0.3603], ["Ga", 0.7471, 0.498, 0.3634], ["As", 0.125, 0.125, 0.3162], ["As", 0.375, 0.375, 0.3162], ["As", 0.125, 0.625, 0.3162], ["As", 0.375, 0.875, 0.3162], ["As", 0.625, 0.125, 0.3162], ["As", 0.875, 0.375, 0.3162], ["As", 0.625, 0.625, 0.3162], ["As", 0.875, 0.875, 0.3162], ["Ga", 0.0, 0.0, 0.271], ["Ga", 0.25, 0.25, 0.271], ["Ga", 0.0, 0.5, 0.271], ["Ga", 0.25, 0.75, 0.271], ["Ga", 0.5, 0.0, 0.271], ["Ga", 0.75, 0.25, 0.271], ["Ga", 0.5, 0.5, 0.271], ["Ga", 0.75, 0.75, 0.271], ["As", 0.125, 0.375, 0.2258], ["As", 0.375, 0.125, 0.2258], ["As", 0.125, 0.875, 0.2258], ["As", 0.375, 0.625, 0.2258], ["As", 0.625, 0.375, 0.2258], ["As", 0.875, 0.125, 0.2258], ["As", 0.625, 0.875, 0.2258], ["As", 0.875, 0.625, 0.2258], ["Ga", 0.0, 0.25, 0.1807], ["Ga", 0.25, 0.0, 0.1807], ["Ga", 0.0, 0.75, 0.1807], ["Ga", 0.25, 0.5, 0.1807], ["Ga", 0.5, 0.25, 0.1807], ["Ga", 0.75, 0.0, 0.1807], ["Ga", 0.5, 0.75, 0.1807], ["Ga", 0.75, 0.5, 0.1807], ["As", 0.125, 0.125, 0.1355], ["As", 0.375, 0.375, 0.1355], ["As", 0.125, 0.625, 0.1355], ["As", 0.375, 0.875, 0.1355], ["As", 0.625, 0.125, 0.1355], ["As", 0.875, 0.375, 0.1355], ["As", 0.625, 0.625, 0.1355], ["As", 0.875, 0.875, 0.1355], ["Ga", 0.9976, 0.0041, 0.0912], ["Ga", 0.2476, 0.2481, 0.0894], ["Ga", 0.9921, 0.5042, 0.0889], ["Ga", 0.2434, 0.7582, 0.0922], ["Ga", 0.4917, 0.006, 0.0908], ["Ga", 0.7451, 0.2562, 0.0891], ["Ga", 0.5066, 0.4959, 0.09], ["Ga", 0.7528, 0.7462, 0.0921], ["As", 0.1151, 0.3728, 0.0445], ["As", 0.364, 0.1209, 0.0395], ["As", 0.1164, 0.8777, 0.045], ["As", 0.3811, 0.6389, 0.0534], ["As", 0.6267, 0.3778, 0.0381], ["As", 0.8765, 0.1348, 0.0471], ["As", 0.6173, 0.8699, 0.0519], ["As", 0.8692, 0.6314, 0.0411], ["Ga", 0.997, 0.2537, 0.9936], ["Ga", 0.1981, 0.0193, 0.9956], ["Ga", 0.9728, 0.7832, 0.9983], ["Ga", 0.2657, 0.5043, 0.0164], ["Ga", 0.4717, 0.2739, 0.9963], ["Ga", 0.7586, 0.9796, 0.0143], ["Ga", 0.4987, 0.7489, 0.0031], ["Ga", 0.7216, 0.5393, 0.9931], ["Lu", 0.6454, 0.4713, 0.8037], ["O", 0.7032, 0.7957, 0.8831], ["O", 0.4901, 0.0837, 0.8102], ["Lu", 0.3925, 0.229, 0.7681], ["O", 0.3325, 0.8802, 0.6458], ["O", 0.5182, 0.6605, 0.6993], ["O", 0.2269, 0.3825, 0.6419], ["Lu", 0.8623, 0.9217, 0.5365], ["O", 0.2717, 0.0864, 0.754], ["Lu", 0.0988, 0.3248, 0.5955], ["O", 0.8994, 0.2689, 0.9463], ["Lu", 0.6066, 0.9225, 0.8404], ["Lu", 0.3463, 0.8046, 0.546], ["O", 0.7676, 0.2287, 0.6461], ["O", 0.5441, 0.4143, 0.6754], ["O", 0.8266, 0.4749, 0.6727], ["Lu", 0.6627, 0.1656, 0.7825], ["O", 0.1999, 0.7397, 0.5887], ["O", 0.5651, 0.5387, 0.8571], ["Lu", 0.8897, 0.7902, 0.8937], ["O", 0.659, 0.6074, 0.6216], ["Lu", 0.7057, 0.2283, 0.5768], ["Lu", 0.2101, 0.4856, 0.5092], ["O", 0.4357, 0.6925, 0.9019], ["O", 0.2391, 0.6391, 0.7858], ["O", 0.8144, 0.2475, 0.7553], ["Lu", 0.4146, 0.4991, 0.7196], ["O", 0.396, 0.1951, 0.6923], ["Lu", 0.3839, 0.613, 0.842], ["Lu", 0.1979, 0.7489, 0.7279], ["O", 0.8065, 0.3928, 0.838], ["O", 0.7623, 0.8271, 0.5919], ["O", 0.4436, 0.8152, 0.8223], ["O", 0.5977, 0.0803, 0.4826], ["O", 0.0808, 0.8265, 0.6777], ["O", 0.749, 0.254, 0.5093], ["Lu", 0.1671, 0.1024, 0.5283], ["Lu", 0.8751, 0.0792, 0.943], ["Lu", 0.5204, 0.0272, 0.9577], ["Lu", 0.7307, 0.947, 0.7098], ["Lu", 0.3472, 0.8533, 0.9026], ["O", 0.0692, 0.113, 0.9707], ["O", 0.8951, 0.9854, 0.6673], ["O", 0.7884, 0.0595, 0.5755], ["O", 0.2365, 0.9695, 0.9424], ["Lu", 0.8441, 0.749, 0.7659], ["O", 0.8912, 0.4073, 0.4742], ["Lu", 0.1936, 0.2581, 0.6914], ["Lu", 0.9072, 0.7938, 0.6394], ["O", 0.3359, 0.2747, 0.8281], ["Lu", 0.1318, 0.0718, 0.899], ["O", 0.8719, 0.9054, 0.9799], ["O", 0.1573, 0.1443, 0.4629], ["O", 0.7202, 0.8111, 0.5064], ["O", 0.907, 0.3186, 0.5742], ["O", 0.2795, 0.4858, 0.8766], ["Lu", 0.9213, 0.011, 0.8206], ["Lu", 0.6121, 0.6452, 0.908], ["Lu", 0.9395, 0.3149, 0.7981], ["O", 0.0312, 0.181, 0.8342], ["O", 0.3639, 0.8532, 0.7364], ["O", 0.2347, 0.2254, 0.903], ["O", 0.2816, 0.6709, 0.5033], ["Lu", 0.8307, 0.4925, 0.6039], ["O", 0.3973, 0.8758, 0.4799], ["Lu", 0.1676, 0.9246, 0.615], ["O", 0.1742, 0.0604, 0.6752], ["Lu", 0.3502, 0.0128, 0.6947], ["O", 0.4395, 0.8609, 0.9682], ["O", 0.0606, 0.5852, 0.4934], ["O", 0.6654, 0.8553, 0.7712], ["Lu", 0.5305, 0.4771, 0.6131], ["O", 0.9643, 0.6216, 0.8725], ["Lu", 0.2215, 0.5776, 0.6284], ["O", 0.4676, 0.2037, 0.9419], ["O", 0.012, 0.7371, 0.9452], ["Lu", 0.4742, 0.7635, 0.6442], ["Lu", 0.2604, 0.3925, 0.9336], ["Lu", 0.1318, 0.4961, 0.7513], ["O", 0.0922, 0.1222, 0.5905], ["O", 0.5656, 0.5481, 0.5023], ["O", 0.8144, 0.5831, 0.5431], ["O", 0.6637, 0.4088, 0.5726], ["O", 0.9649, 0.6243, 0.6151], ["O", 0.7664, 0.5292, 0.9367], ["Lu", 0.0435, 0.6738, 0.5558], ["Lu", 0.8911, 0.4418, 0.8973], ["O", 0.2072, 0.7434, 0.8701], ["Lu", 0.5118, 0.7505, 0.7609], ["O", 0.2701, 0.0089, 0.8595], ["O", 0.0381, 0.3383, 0.7344], ["O", 0.5923, 0.9099, 0.6619], ["O", 0.0172, 0.2557, 0.6556], ["Lu", 0.0428, 0.9748, 0.7159], ["O", 0.0772, 0.42, 0.9091], ["O", 0.5167, 0.8171, 0.5772], ["O", 0.6002, 0.6437, 0.9784], ["O", 0.5616, 0.3229, 0.7729], ["O", 0.399, 0.6036, 0.6128], ["O", 0.3651, 0.3921, 0.9898], ["O", 0.1322, 0.3007, 0.5281], ["O", 0.746, 0.0555, 0.8313], ["O", 0.1427, 0.5071, 0.5716], ["O", 0.8871, 0.9575, 0.7547], ["Lu", 0.9477, 0.2601, 0.5083], ["O", 0.7272, 0.5981, 0.762], ["O", 0.0676, 0.4507, 0.8116], ["O", 0.4759, 0.5696, 0.7786], ["O", 0.1323, 0.8797, 0.7747], ["O", 0.2489, 0.5892, 0.6973], ["O", 0.9971, 0.8592, 0.5794], ["O", 0.6992, 0.0557, 0.9649], ["O", 0.911, 0.8775, 0.4701], ["Lu", 0.5753, 0.2186, 0.6726], ["Lu", 0.4, 0.1491, 0.8723], ["Lu", 0.6249, 0.964, 0.5996], ["Lu", 0.1242, 0.6164, 0.9121], ["Lu", 0.8789, 0.3138, 0.6957], ["Lu", 0.174, 0.3394, 0.849], ["O", 0.2844, 0.3727, 0.7412], ["O", 0.3471, 0.3841, 0.475], ["Lu", 0.0831, 0.708, 0.8184], ["Lu", 0.7272, 0.4508, 0.5065], ["O", 0.017, 0.6607, 0.7544], ["O", 0.4973, 0.9866, 0.894], ["Lu", 0.7006, 0.5969, 0.6931], ["O", 0.5629, 0.1456, 0.6091], ["O", 0.2119, 0.557, 0.9658], ["O", 0.9539, 0.9853, 0.8918], ["O", 0.7983, 0.76, 0.6968], ["O", 0.9854, 0.0652, 0.5096], ["Lu", 0.9226, 0.1206, 0.6218], ["O", 0.2605, 0.9635, 0.5563], ["Lu", 0.664, 0.7005, 0.5541], ["O", 0.9231, 0.8195, 0.8265], ["O", 0.6253, 0.0992, 0.7218], ["Lu", 0.3049, 0.9457, 0.7964]]}, "structure_after_r2scan": {"lattice_angstrom": [[11.336, 0.0, 0.0], [0.0, 11.336, 0.0], [0.0, 0.0, 31.374]], "sites_fractional": [["Ga", 0.0082, 0.0064, 0.4499], ["Ga", 0.2556, 0.2549, 0.4416], ["Ga", 0.9844, 0.5128, 0.4467], ["Ga", 0.2962, 0.7592, 0.4518], ["Ga", 0.495, 0.9824, 0.4509], ["Ga", 0.6946, 0.1876, 0.4561], ["Ga", 0.4785, 0.4794, 0.4556], ["Ga", 0.7796, 0.7955, 0.4506], ["As", 0.1224, 0.3878, 0.4045], ["As", 0.3823, 0.1204, 0.4044], ["As", 0.1395, 0.8712, 0.4104], ["As", 0.3879, 0.6197, 0.4047], ["As", 0.621, 0.3621, 0.4119], ["As", 0.8692, 0.127, 0.409], ["As", 0.6281, 0.8753, 0.4042], ["As", 0.8639, 0.6374, 0.4052], ["Ga", 0.9969, 0.252, 0.3626], ["Ga", 0.2502, 0.9988, 0.362], ["Ga", 0.006, 0.7544, 0.3629], ["Ga", 0.2528, 0.5046, 0.3603], ["Ga", 0.5012, 0.249, 0.361], ["Ga", 0.7519, 0.002, 0.3607], ["Ga", 0.5054, 0.7502, 0.3601], ["Ga", 0.7458, 0.4958, 0.3635], ["As", 0.125, 0.125, 0.3162], ["As", 0.375, 0.375, 0.3162], ["As", 0.125, 0.625, 0.3162], ["As", 0.375, 0.875, 0.3162], ["As", 0.625, 0.125, 0.3162], ["As", 0.875, 0.375, 0.3162], ["As", 0.625, 0.625, 0.3162], ["As", 0.875, 0.875, 0.3162], ["Ga", 0.0, 0.0, 0.271], ["Ga", 0.25, 0.25, 0.271], ["Ga", 0.0, 0.5, 0.271], ["Ga", 0.25, 0.75, 0.271], ["Ga", 0.5, 0.0, 0.271], ["Ga", 0.75, 0.25, 0.271], ["Ga", 0.5, 0.5, 0.271], ["Ga", 0.75, 0.75, 0.271], ["As", 0.125, 0.375, 0.2258], ["As", 0.375, 0.125, 0.2258], ["As", 0.125, 0.875, 0.2258], ["As", 0.375, 0.625, 0.2258], ["As", 0.625, 0.375, 0.2258], ["As", 0.875, 0.125, 0.2258], ["As", 0.625, 0.875, 0.2258], ["As", 0.875, 0.625, 0.2258], ["Ga", 0.0, 0.25, 0.1807], ["Ga", 0.25, 0.0, 0.1807], ["Ga", 0.0, 0.75, 0.1807], ["Ga", 0.25, 0.5, 0.1807], ["Ga", 0.5, 0.25, 0.1807], ["Ga", 0.75, 0.0, 0.1807], ["Ga", 0.5, 0.75, 0.1807], ["Ga", 0.75, 0.5, 0.1807], ["As", 0.125, 0.125, 0.1355], ["As", 0.375, 0.375, 0.1355], ["As", 0.125, 0.625, 0.1355], ["As", 0.375, 0.875, 0.1355], ["As", 0.625, 0.125, 0.1355], ["As", 0.875, 0.375, 0.1355], ["As", 0.625, 0.625, 0.1355], ["As", 0.875, 0.875, 0.1355], ["Ga", 0.0001, 0.0019, 0.0908], ["Ga", 0.2484, 0.2464, 0.089], ["Ga", 0.9938, 0.5022, 0.0887], ["Ga", 0.2458, 0.7559, 0.092], ["Ga", 0.4936, 0.0036, 0.0905], ["Ga", 0.7474, 0.2546, 0.0891], ["Ga", 0.5086, 0.4937, 0.0902], ["Ga", 0.7537, 0.7453, 0.0918], ["As", 0.1159, 0.3695, 0.0439], ["As", 0.3645, 0.1163, 0.0395], ["As", 0.1192, 0.8745, 0.0447], ["As", 0.3844, 0.6367, 0.0534], ["As", 0.6287, 0.375, 0.0384], ["As", 0.879, 0.1326, 0.0468], ["As", 0.6192, 0.8684, 0.0507], ["As", 0.871, 0.6293, 0.0411], ["Ga", 0.0008, 0.2447, 0.9923], ["Ga", 0.2026, 0.0128, 0.9942], ["Ga", 0.975, 0.7805, 0.9981], ["Ga", 0.2712, 0.4979, 0.0173], ["Ga", 0.4758, 0.2664, 0.9968], ["Ga", 0.7625, 0.9786, 0.0135], ["Ga", 0.5023, 0.7429, 0.0021], ["Ga", 0.7249, 0.534, 0.9935], ["Lu", 0.6572, 0.4663, 0.8038], ["O", 0.7133, 0.788, 0.8813], ["O", 0.5153, 0.089, 0.8135], ["Lu", 0.4111, 0.2235, 0.7685], ["O", 0.3373, 0.872, 0.6452], ["O", 0.528, 0.654, 0.6989], ["O", 0.2371, 0.3754, 0.6392], ["Lu", 0.8684, 0.9162, 0.5351], ["O", 0.3039, 0.0761, 0.7549], ["Lu", 0.1068, 0.3173, 0.5936], ["O", 0.9051, 0.2606, 0.9442], ["Lu", 0.6149, 0.9191, 0.8399], ["Lu", 0.3519, 0.7966, 0.5452], ["O", 0.7772, 0.2236, 0.6446], ["O", 0.556, 0.4086, 0.6753], ["O", 0.837, 0.4678, 0.6712], ["Lu", 0.6808, 0.1594, 0.7827], ["O", 0.2078, 0.7332, 0.5877], ["O", 0.5735, 0.5275, 0.8575], ["Lu", 0.899, 0.7816, 0.8914], ["O", 0.6684, 0.6003, 0.6212], ["Lu", 0.7113, 0.2234, 0.5757], ["Lu", 0.2122, 0.4802, 0.5063], ["O", 0.4458, 0.6867, 0.9006], ["O", 0.2497, 0.6343, 0.7843], ["O", 0.8365, 0.2321, 0.7539], ["Lu", 0.4274, 0.494, 0.7194], ["O", 0.4054, 0.1892, 0.689], ["Lu", 0.3915, 0.6037, 0.8422], ["Lu", 0.2004, 0.7443, 0.7265], ["O", 0.8176, 0.3825, 0.8371], ["O", 0.768, 0.8225, 0.5906], ["O", 0.4505, 0.8124, 0.822], ["O", 0.5937, 0.0815, 0.4802], ["O", 0.0845, 0.821, 0.6741], ["O", 0.7515, 0.2491, 0.5077], ["Lu", 0.1703, 0.094, 0.5267], ["Lu", 0.8797, 0.0702, 0.9404], ["Lu", 0.5243, 0.0205, 0.958], ["Lu", 0.7344, 0.9382, 0.7096], ["Lu", 0.3546, 0.8459, 0.9011], ["O", 0.0752, 0.1072, 0.969], ["O", 0.8953, 0.9783, 0.6649], ["O", 0.7943, 0.0547, 0.5737], ["O", 0.2434, 0.9626, 0.9413], ["Lu", 0.8577, 0.7428, 0.764], ["O", 0.8903, 0.4009, 0.4711], ["Lu", 0.2081, 0.2514, 0.6892], ["Lu", 0.9119, 0.7871, 0.6376], ["O", 0.3452, 0.2688, 0.827], ["Lu", 0.1401, 0.0654, 0.8978], ["O", 0.8766, 0.9034, 0.9796], ["O", 0.1513, 0.1378, 0.4602], ["O", 0.7237, 0.808, 0.5055], ["O", 0.9135, 0.3147, 0.5728], ["O", 0.2902, 0.4761, 0.877], ["Lu", 0.9381, 0.9987, 0.8182], ["Lu", 0.6215, 0.6382, 0.9074], ["Lu", 0.953, 0.3107, 0.797], ["O", 0.0422, 0.1768, 0.8327], ["O", 0.3709, 0.8421, 0.735], ["O", 0.2422, 0.2193, 0.9015], ["O", 0.2792, 0.667, 0.5016], ["Lu", 0.8369, 0.487, 0.6026], ["O", 0.3971, 0.8714, 0.4782], ["Lu", 0.1745, 0.9181, 0.6139], ["O", 0.1853, 0.0549, 0.6759], ["Lu", 0.3635, 0.005, 0.6944], ["O", 0.4423, 0.8534, 0.967], ["O", 0.0584, 0.5771, 0.4925], ["O", 0.6717, 0.8471, 0.7696], ["Lu", 0.5386, 0.4712, 0.6132], ["O", 0.9674, 0.6065, 0.8743], ["Lu", 0.2319, 0.5708, 0.6268], ["O", 0.4711, 0.1979, 0.9418], ["O", 0.0151, 0.7323, 0.9453], ["Lu", 0.4804, 0.7577, 0.6443], ["Lu", 0.2676, 0.3833, 0.9346], ["Lu", 0.1481, 0.4882, 0.7479], ["O", 0.1, 0.1135, 0.5892], ["O", 0.5684, 0.5457, 0.4995], ["O", 0.8161, 0.5772, 0.5415], ["O", 0.6663, 0.4037, 0.5708], ["O", 0.9702, 0.6187, 0.6128], ["O", 0.7712, 0.5186, 0.9372], ["Lu", 0.0526, 0.6683, 0.5545], ["Lu", 0.8961, 0.4272, 0.8988], ["O", 0.2119, 0.7281, 0.869], ["Lu", 0.5171, 0.7442, 0.7613], ["O", 0.279, 0.0024, 0.8582], ["O", 0.0526, 0.3327, 0.7328], ["O", 0.5948, 0.907, 0.6612], ["O", 0.0282, 0.2477, 0.6539], ["Lu", 0.0451, 0.9695, 0.7122], ["O", 0.0846, 0.4124, 0.9094], ["O", 0.5221, 0.8125, 0.5769], ["O", 0.6056, 0.6389, 0.9777], ["O", 0.5813, 0.3178, 0.7712], ["O", 0.4087, 0.599, 0.6106], ["O", 0.3715, 0.3864, 0.9911], ["O", 0.1391, 0.2929, 0.5258], ["O", 0.7635, 0.042, 0.8298], ["O", 0.1524, 0.5003, 0.5698], ["O", 0.892, 0.9452, 0.7528], ["Lu", 0.9511, 0.2559, 0.5063], ["O", 0.743, 0.5892, 0.7614], ["O", 0.0812, 0.4553, 0.8103], ["O", 0.4881, 0.5616, 0.7786], ["O", 0.1358, 0.8889, 0.7673], ["O", 0.2597, 0.5836, 0.6957], ["O", 0.0044, 0.8537, 0.5774], ["O", 0.7038, 0.051, 0.9633], ["O", 0.9131, 0.8765, 0.4678], ["Lu", 0.5857, 0.2132, 0.6722], ["Lu", 0.4105, 0.1431, 0.8719], ["Lu", 0.6311, 0.9587, 0.5989], ["Lu", 0.1285, 0.6088, 0.9143], ["Lu", 0.8919, 0.307, 0.6943], ["Lu", 0.1849, 0.3346, 0.8486], ["O", 0.2985, 0.3649, 0.7394], ["O", 0.3502, 0.3802, 0.4727], ["Lu", 0.0853, 0.6663, 0.8197], ["Lu", 0.7284, 0.4468, 0.505], ["O", 0.0292, 0.653, 0.7518], ["O", 0.5052, 0.9792, 0.894], ["Lu", 0.7105, 0.5879, 0.6932], ["O", 0.5701, 0.1417, 0.6083], ["O", 0.2209, 0.5509, 0.9663], ["O", 0.9637, 0.9759, 0.8897], ["O", 0.8049, 0.7518, 0.6948], ["O", 0.9868, 0.0613, 0.5089], ["Lu", 0.9284, 0.1134, 0.6202], ["O", 0.2653, 0.9551, 0.5543], ["Lu", 0.6696, 0.6959, 0.5536], ["O", 0.9417, 0.8033, 0.8245], ["O", 0.634, 0.0941, 0.7221], ["Lu", 0.3037, 0.9318, 0.7953]]}, "definitions": "The barrier for holes is the channel's valence edge less the insulator's, and that for electrons is the insulator's conduction edge less the channel's. By our own rule, the glass's valence edge passes over one filled level for every 20 anions, which in oxides usually puts it 0.2 to 0.7 eV under the highest, and with nitrogen can put it further. Its conduction edge passes over up to as many empty levels that are spread over fewer than ten atoms.", "run_times": ["r²SCAN and HSE06 on the channel's crystal in our DFT code (8 atoms): 46 s on 16 vCPUs (Intel Xeon).", "melt, quench and vibrations of the glass with PET-MAD, 6 runs (100 atoms): 776 to 1,995 s each on 4 vCPUs (AMD EPYC, Intel Xeon).", "r²SCAN relaxation of the glass in our DFT code, 6 runs (100 atoms): 135 to 831 s each on 16 vCPUs (AMD EPYC).", "levels of the glass in our DFT code, once with HSE06 and twice with dielectric-dependent PBE0, 6 runs (100 atoms): 531 to 915 s each on 16 vCPUs (AMD EPYC, Intel Xeon).", "melt and quench of the insulator on the channel with PET-MAD, 10 runs (225 atoms): 947 to 2,657 s each on 16 vCPUs (AMD EPYC).", "r²SCAN relaxation of the stack in our DFT code, 10 runs (225 atoms): 284 to 628 s each on 16 vCPUs (AMD EPYC, Intel Xeon)."]}